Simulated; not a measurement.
{"formula": "ScNi5Al4", "space_group": "P4/mmm", "property": "plasma frequency and Fermi velocity", "method": {"name": "r²SCAN", "program": "The DFT code and BoltzTraP2 26.3.1", "known_error": "In our tests on 28 metals, its plasma frequencies missed the measured ones by 13% in the median and were mostly too high, most of all in the magnets Fe and FeSn, at 1.7 and 2.6 times the measured."}, "notes": ["BoltzTraP2 interpolated the bands from 1020 irreducible k-points. The sums over the Fermi surface are at 300 K, without spin–orbit coupling. The plasma frequency is Drude's, unscreened. All electrons are taken to have one mean free path λ, which isn't calculated. Correlations that make electrons heavier are left out."], "structure": {"cell": {"a": 2.894, "c": 14.875}, "sites": [["Sc", "1a", 0, 0, 0], ["Ni", "1d", 0.5, 0.5, 0.5], ["Ni", "2h", 0.5, 0.5, 0.1238], ["Ni", "2h", 0.5, 0.5, 0.3121], ["Al", "2g", 0, 0, 0.2146], ["Al", "2g", 0, 0, 0.4056]], "relaxed_in": "r²SCAN", "starting_structure": "a calculated one from the Alexandria database"}, "values": {"plasma_frequency_eV": 5.72, "rms_fermi_velocity_1e5_m_per_s": 5.37, "resistivity_times_mean_free_path_1e-16_ohm_m2": 8.72, "lowest_plasma_frequency_eV": 4.48, "highest_plasma_frequency_eV": 6.25, "resistivity_times_mean_free_path_along_best_axis_1e-16_ohm_m2": 7.6, "resistivity_times_mean_free_path_along_worst_axis_1e-16_ohm_m2": 12.4}, "ground_state": {"method": "r²SCAN", "program": "dft", "energy_above_hull_meV_per_atom": 32, "magnetic_order": "none"}, "notes_on_the_results": {"notes": ["The plasma frequency is 6.25 eV in the ab plane and 4.48 along c, with a root mean square of 5.72. On their own k-mesh, these sums have 0.54 states per eV and atom at the Fermi level.", "The resistivity times λ is 7.60 × 10⁻¹⁶ Ω m² in the ab plane and 12.4 along c, with a harmonic mean of 8.72."]}, "run_times": {"this_property": ["r²SCAN single point with band energies (10 atoms, 392 k-points, bands at 77 k-points): 18 s on 4 vCPUs (AMD EPYC).", "r²SCAN single point with band energies, 6 runs (10 atoms, 392 k-points): from 10 s (bands at 162 k-points) to 19 s (bands at 1,020 k-points) on 16 vCPUs (AMD EPYC), summing to 85 s.", "BoltzTraP2, band interpolation and Boltzmann transport, 4 runs (10 atoms, 7 bands): from 7 s (429 irreducible k-points) to 12 s (1,020 irreducible k-points) on 4 vCPUs (AMD EPYC), summing to 36 s.", "Together these used 26 vCPU-minutes."]}}